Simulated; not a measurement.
{"formula": "PbSe", "space_group": "Fm-3m", "property": "the electronic and static permittivities, Born charges and optical vibrations at Γ", "method": {"name": "a repeat of the dielectric response, starting from the crystal as relaxed in r²SCAN+rVV10", "program": "VASP 6.6.1", "the_first_calculation_was_run_in": "r²SCAN+rVV10", "as_run": ["The electronic permittivity wasn't repeated. In r²SCAN+rVV10 the least direct gap is only 0.57 eV, and under 1 eV VASP's response needs more k-points than we give it time for. The ions' part of the permittivity wasn't repeated."], "the_first_calculation_in_general": "Perturbation theory gives the electronic permittivity and, except in most magnets, the Born charges. Where it can't take the ground state's functional, another stands in. Harmonic vibrations give the ions' part. Against measurements, r²SCAN's electronic permittivity was typically 5% off (HSE06's 2%), at worst 31% high or 66% low, and the top frequency 3%. Across 120 crystals, r²SCAN's static permittivity was typically 4% off below 20, and 21% above. Our DFT code gives the electrons' response and force constants. A repeat uses VASP. Our own scripts take slopes where runs give only forces or Berry phases, impose symmetry and sum rules, find the modes, and apply Gonze and Lee's formulas."}, "notes": ["VASP calculated the vibrations at Γ from displacements in r²SCAN+rVV10, for the crystal as our DFT code relaxed it."], "caution": "Some of these results are doubtful; see the notes after them.", "structure": {"cell": {"a": 6.14}, "sites": [["Pb", "4a", 0, 0, 0], ["Se", "4b", 0.5, 0.5, 0.5]], "relaxed_in": "r²SCAN+rVV10", "starting_structure": "a measured one from the Crystallography Open Database"}, "values": {"lowest_optical_vibration_at_Γ_in_cm⁻¹": 45, "highest_vibration_at_Γ_without_the_longitudinal_shift_in_cm⁻¹": 45}, "notes_on_the_results": {"notes": ["The electronic permittivity wasn't repeated. In r²SCAN+rVV10 the least direct gap is only 0.57 eV, and under 1 eV VASP's response needs more k-points than we give it time for. The ions' part of the permittivity wasn't repeated.", "The Born charges weren't repeated either, so only the lowest and highest transverse frequencies count as repeated.", "Optical vibrations at Γ in cm⁻¹: 45 (×3). Its kinetic energy is 72% Se and 28% Pb. In a polar crystal these are the transverse frequencies."]}, "run_times": {"this_calculation": ["VASP, r²SCAN+rVV10 forces in one displaced cell for Γ phonons, 2 runs (2 atoms, 14×14×14 k-mesh): 86 s to 2.0 min each on 16 vCPUs (AMD EPYC)."]}}